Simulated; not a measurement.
{"formula": "As", "space_group": "R-3m", "property": "relaxed structure and ground state", "method": {"name": "optB86b-vdW", "program": "VASP 6.6.1", "in_general": "The crystal is relaxed with density functional theory in VASP, a plane-wave PAW code, using optB86b-vdW, a nonlocal van der Waals functional, with spin. DFT starts from a learned potential's guess (PET-MAD or PET-OMat) where that lies near the starting structure, and from the starting structure too where the guess goes far. A few collinear magnetic orders are tried wherever a moment survives, and the relaxation keeps the starting symmetry unless such an order lowers it. All this is at 0 K, for perfectly ordered crystals, without zero-point energy, spin–orbit coupling or a Hubbard U. VASP gives the energies, forces and stresses, and our own optimiser moves the atoms and the cell, with the stress corrected for the finite cutoff."}, "notes": ["Formation energy: 0.000 eV per atom, from grey As (space group R-3m)."], "values": {"volume_Å3_per_atom": 21.85, "density_g_per_cm3": 5.69, "formation_energy_eV_per_atom": 0.0, "band_gap_eV": 0.0, "magnetic_order": "none"}, "structure": {"cell": {"a": 3.799, "c": 10.489}, "sites": [["As", "6c", 0, 0, 0.228]], "relaxed_in": "optB86b-vdW", "starting_structure": "a measured one from the Crystallography Open Database", "before_relaxation": {"space_group": "R-3m", "cell": {"a": 3.76, "c": 10.547}, "sites": [["As", "6c", 0, 0, 0.2271]]}}, "measured": ["Measured at 299 K: a = 3.760 Å and c = 10.547 Å (Schiferl and Barrett, Journal of Applied Crystallography, 1969; COD 9009652). The relaxed volume is 1.5% larger. In the measured cell, the relaxed fractional coordinates put every atom within 0.01 Å of its measured place."], "notes_on_the_results": {"notes": ["Relaxed As: space group R-3m, 2 atoms in the primitive cell, 21.85 Å³ per atom, 5.69 g/cm³", "Neighbours: As has 3 As at 2.54 Å.", "The strongest bonds, judged by their lengths, form layers, and the shortest contact between those is As–As at 3.11 Å.", "DFT ends in this structure both from the starting structure and from a learned potential's guess.", "Magnetism: no moments survive from a start with parallel spins.", "Band gap (optB86b-vdW): none, as the valence and conduction bands overlap, by at least 0.59 eV. The density of states at the Fermi level, averaged over about 0.1 eV, is 0.09 per eV per atom."]}, "run_times": {"this_calculation": ["VASP, optB86b-vdW single point, 2 runs (2 atoms, spin-polarised, light settings): 14 s (100 k-points) and 22 s (108 k-points) on 16 vCPUs.", "The learned potential PET-OMat, finite-difference Hessian to precondition DFT's relaxation, 7 runs (2 atoms): 7 to 9 s each on 4 vCPUs (AMD EPYC), summing to 58 s.", "VASP, optB86b-vdW relaxation, 7 runs (2 atoms): from 34 s (100 k-points, 4 steps) to 2.0 min (196 k-points, 10 steps) on 16 vCPUs (AMD EPYC), summing to 8.2 min.", "VASP, optB86b-vdW single point with band energies (2 atoms, 11×11×11 k-mesh, bands at 1,381 k-points): 75 s on 16 vCPUs (AMD EPYC).", "Together these used 2.8 vCPU-hours."]}}